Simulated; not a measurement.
{"formula": "CuGa3As2Se2", "space_group": "P-4m2", "property": "point defect", "of": {"defect": "As vacancy"}, "method": {"name": "HSE06 supercell at one k-point, with the atoms held where r²SCAN left them after a search in PBEsol, and corrected for its size", "program": "VASP 6.6.1, with our DFT code for the band gap and the permittivities, our DFT code for the step to the valence-band top, and pydefect 0.10.1 for the correction", "known_error": "Seven anion vacancies' levels were 0.5 eV from measured ones on average. Any check of this hybrid's levels against measurement, here or in the notes, used r²SCAN's step from the supercell's highest filled level to the valence-band top. None was repeated with the hybrid's own step, which is used here. That step is calculated in our DFT code, and is taken to be the same in VASP."}, "notes": ["Charges from +3 to −3 were calculated, in a supercell of 64 atoms whose images lie 11.2 Å apart. There, at one mean-value k-point, away from Γ, VASP relaxed 19 defect structures with PBEsol, and then, with r²SCAN, the best at each charge that the defect held. A relaxation stops, often at its first step in the second functional, once it is predicted to gain under 4 meV more in the first or 8 meV in the second, and that gain is counted. One that runs out of steps may have up to 50 meV left. The size correction (after Kumagai and Oba) uses a static permittivity of 11.5 to 12.3 by axis, from our DFT code's perturbation theory with r²SCAN. That functional gives this crystal a direct gap of only 0.30 eV, so the permittivity is a rough one, from a coarse k-mesh that avoids the points of high symmetry.", "The remaining notes are on the crystal's structure and ground state.", "r²SCAN puts Cu's and Ag's filled d levels too high, so such a compound's gap is typically 0.6 to 1.1 eV too narrow, and can close."], "structure": {"cell": {"a": 3.976, "c": 11.282}, "sites": [["Cu", "1a", 0, 0, 0], ["Ga", "1d", 0, 0, 0.5], ["Ga", "2f", 0.5, 0.5, 0.2484], ["As", "2g", 0, 0.5, 0.3737], ["Se", "2g", 0, 0.5, 0.8801]], "relaxed_in": "r²SCAN", "starting_structure": "a calculated one, made by putting other elements into a structure from the Materials Project or the Crystallography Open Database and relaxing it with the learned potential PET-OMat"}, "values": {"host_band_gap_eV": 0.97, "stable_charges": [1, -1], "further_charges_may_be_stable": true, "transition_levels": [{"charges": "+1/-1", "above_valence_band_eV": 0.45, "below_conduction_band_eV": 0.52}]}, "ground_state": {"method": "r²SCAN", "program": "our DFT code", "energy_above_hull_meV_per_atom": 9, "magnetic_order": "none"}, "notes_on_the_results": {"notes": ["VASP then ran HSE06 on four of the defect's structures and on the perfect cell, with the atoms held. Those are the states that were stable in r²SCAN or might become so, and the hybrid hasn't tested any other charge. The valence-band top is the perfect cell's highest level, moved by HSE06's own step from its k-point to the true top, and the gap of 1.0 eV is HSE06's by our DFT code. The step from the perfect cell's highest filled level to the valence-band top is 0.17 eV, by two HSE06 runs in our DFT code on r²SCAN's structures: the perfect supercell at its one k-point, and the crystal's own cell on a k-mesh. Having only one k-point shifts that level, usually downwards through the exact exchange, and counting the step from it cancels that error.", "As the Fermi level rises through the gap, the defect's charge goes from +1 to −1. (+1/−1) lies 0.45 eV above the valence-band top and 0.52 eV below the conduction-band bottom. It takes more than one electron at once (negative U), and there the charge 0 lies 0.40 eV higher by a hydrogen-like estimate.", "Counting from the valence-band top, the study from r²SCAN's energies, in the same gap, has (+1/−1) at 0.40 eV.", "At a charge of +1, its 4 nearest Ga (at first 2.44 Å away) move by up to 0.6 Å outwards and 0.4 Å inwards. At a charge of −1, its 4 nearest Ga (at first 2.44 Å away) move about 0.4 Å inwards.", "The study in r²SCAN has these doubts, which the hybrid hasn't tested. With the Fermi level at the valence-band top, Se on As's site and a distant vacancy of Se together may cost less, so there this vacancy may turn into such a pair."]}, "run_times": {"this_property": ["Our DFT code, r²SCAN single point (8 atoms, 50 k-points): 9 s on 4 vCPUs (AMD EPYC).", "Our DFT code, HSE06 single point with band energies, 2 runs (8 atoms, 147 k-points): 71 s (bands at 2 k-points) and 2.4 min (bands at 5 k-points) on 16 vCPUs (AMD EPYC).", "Our DFT code, HSE06 single point (8 atoms, 147 k-points): 47 s on 16 vCPUs (AMD EPYC).", "Our DFT code, r²SCAN single point with band energies (8 atoms, 150 k-points, bands at 4 k-points): 14 s on 4 vCPUs (AMD EPYC).", "Our DFT code, r²SCAN DFPT permittivity and Born charges with their ground state (8 atoms, 50 k-points): 4.5 min on 4 vCPUs (AMD EPYC).", "Our DFT code, r²SCAN DFPT Γ-point phonons with their ground state (8 atoms, 50 k-points): 24 min on 4 vCPUs (AMD EPYC).", "pydefect, finite-size charge corrections, 24 runs: 2 to 3 s each on 4 vCPUs (AMD EPYC), summing to 54 s.", "Our DFT code, HSE06 single point of the perfect supercell for the step to the valence-band top (64 atoms, 1 k-point): 59 s on 16 vCPUs (Intel Xeon).", "Our DFT code, HSE06 single point with band edges for the step to the valence-band top (8 atoms, 147 k-points): 34 s on 16 vCPUs (Intel Xeon).", "Its runs, timed or not, include those on the perfect crystal, and the semilocal search for the defect's structures."]}}